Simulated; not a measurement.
{"material": "amorphous La₄₀Hf₃₃Al₂₇ oxide", "nominal_atomic_percent": {"Al": 10.13, "Hf": 12.38, "La": 15.01, "O": 62.48}, "how_its_cells_were_made": "The learned potential PET-MAD-S 1.6 cooled 6 melts of about 98 atoms (starting temperature 4200 to 4500 K) at 92 to 99 K/ps, with its pressure corrected to DFT's, to 45% of their starting temperature, and then to 300 K in a few ps. VASP, in r²SCAN+rVV10 without spin, then relaxed each glass's atoms and volume at 0 K. Springs kept the hot anions from pairing. So fast a quench leaves more disorder than a real glass has, and the composition may really crystallise or unmix.", "cells": 6, "density": {"method": "The volume that VASP's r²SCAN+rVV10 gave after the learned potential's quench.", "known_error": "It was 4% from the measured density (root mean square) in 45 oxide glasses and dense films.", "g_per_cm3": 6.66}, "thermal_conductivity": {"method": "Calculated by the harmonic theory of Allen and Feldman, in r²SCAN+rVV10 without spin, by our plane-wave PAW DFT code. That relaxed each cell's atoms again at its volume, to 0.003 eV/Å, and found its force constants by perturbation theory, at 500 eV and Γ. They were interpolated to 4×4×4 wavevectors, with the long-ranged forces of the Born charges. A mode's diffusivity sums its couplings to the others by the heat flux, and we gave that sum's delta function a Gaussian's standard deviation of 1 to 1.1 meV, which is four spacings of the lower half of the modes. The modes have Bose–Einstein statistics, and the structure is frozen at every temperature. Anharmonicity, the long free paths of sound waves, any electrons' heat and a film's interfaces are left out.", "known_error": "It usually reads low, and it failed its check on films. For about 55 bulk oxide glasses at room temperature, it gave a median 0.8 of the measured value, and 0.65 to 1.1 for eight in ten. About a quarter of those were measured as diffusivities, which we multiplied by our own heat capacities. For 19 oxide and nitride films the median was 0.8 too, but that range was 0.5 to 1.6, and it predicted the changes between one laboratory's films no better than assuming none. In–Zn and In–Ga–Zn oxides read 0.45 to 0.75, and no oxide of Hf or Zr could be checked. Other temperatures are nearly unchecked, and the cold values can be much lower still, as Si₃N₄'s was at 100 K.", "numerical_tests": "In tests on three to fourteen oxide cells each, other k-points, a higher cutoff or HSE06 moved the value at 300 K by under 2%. Twice the atoms moved Al₂O₃'s by 2%, and SiO₂'s by −1 ± 8%. VASP's force constants, with our own sum, agreed within 3% in two cells.", "cautions": ["Some of these results are doubtful; see the notes after them."], "at_300_k_w_per_m_k": 0.757, "its_standard_error_over_the_cells": 0.01, "by_cell_at_300_k_w_per_m_k": {"1": 0.779, "2": 0.79, "3": 0.744, "4": 0.74, "5": 0.705, "6": 0.781}, "thermal_diffusivity_at_300_k_mm2_per_s": 0.332, "by_temperature_w_per_m_k": {"100 K": 0.382, "150 K": 0.525, "200 K": 0.63, "250 K": 0.704, "300 K": 0.757, "400 K": 0.822, "500 K": 0.858, "600 K": 0.879}, "notes_on_the_results": {"cautions": ["In cell 1, some interpolated modes away from Γ are imaginary, and are left out."]}}, "minimum_thermal_conductivity": {"method": "Cahill and Pohl's formula, for comparison, with the speeds of sound from Voigt's averages of VASP's r²SCAN+rVV10 elastic constants. For those a learned potential proposed how the ions follow a strain.", "known_error": "For about 75 oxides and nitrides, the value at 300 K was a median 1.0 times the measured one, and 0.7 to 1.6 for eight in ten. Such cells' Young's moduli average about a fifth under the measured ones, so the speeds are probably a tenth low.", "longitudinal_and_transverse_speeds_km_per_s": [4.9, 2.57], "at_300_k_w_per_m_k": 0.87, "at_high_temperature_w_per_m_k": 0.97}, "thermodynamics": {"method": "Our harmonic sums over the same r²SCAN+rVV10 modes of our DFT code, at constant volume.", "known_error": "They weren't checked against measurements. They leave out anharmonicity, expansion, the glass transition and the configurational entropy.", "heat_capacity_j_per_g_k": {"100 K": 0.15, "150 K": 0.22, "200 K": 0.274, "250 K": 0.313, "300 K": 0.343, "400 K": 0.38, "500 K": 0.401, "600 K": 0.414}, "vibrational_entropy_at_300_k_j_per_k_and_mole_of_atoms": 21.1, "zero_point_energy_mev_per_atom": 66.3}, "vibrations": {"method": "Our sums over the same harmonic r²SCAN+rVV10 modes and Allen–Feldman diffusivities of our DFT code, with the cells pooled. A participation ratio is 1 where all atoms share a mode's energy equally.", "known_error": "They weren't checked against measurements. In four cells of various glasses, VASP's wavenumbers agreed within about 5 cm⁻¹ (root mean square). So small a cell describes the lowest band poorly, and overstates a localised mode's participation ratio.", "columns": ["per cent of the modes", "their mean diffusivity in mm²/s", "per cent of the conductivity at 300 K", "their mean participation ratio at Γ", "per cent of the infrared intensity at Γ, by the Born charges of every cell"], "by_wavenumber_per_cm": {"0 to 50": [2.2, 0.747, 6.4, 0.15, 0.3], "50 to 100": [9.2, 0.452, 16.2, 0.22, 1.5], "100 to 150": [10.4, 0.374, 14.8, 0.26, 2.9], "150 to 200": [8.9, 0.301, 10.0, 0.35, 5.4], "200 to 250": [8.0, 0.265, 7.6, 0.39, 8.5], "250 to 300": [7.7, 0.297, 7.8, 0.36, 12.8], "300 to 350": [7.8, 0.321, 8.0, 0.36, 10.7], "350 to 400": [7.0, 0.324, 6.8, 0.36, 10.1], "400 to 450": [6.6, 0.318, 6.0, 0.35, 7.8], "450 to 500": [6.2, 0.302, 4.9, 0.33, 7.6], "500 to 550": [5.3, 0.292, 3.7, 0.29, 6.8], "550 to 600": [4.6, 0.286, 2.9, 0.26, 5.5], "600 to 650": [3.5, 0.256, 1.7, 0.23, 4.2], "650 to 700": [3.3, 0.219, 1.3, 0.21, 4.3], "700 to 750": [3.2, 0.182, 0.9, 0.17, 3.5], "750 to 800": [3.0, 0.133, 0.6, 0.12, 3.3], "800 to 850": [2.1, 0.135, 0.3, 0.08, 2.9], "850 to 900": [0.8, 0.096, 0.1, 0.05, 1.1], "900 to 950": [0.4, 0.058, 0.0, 0.04, 0.8]}}, "dielectric_response": {"method": "Perturbation theory in r²SCAN+rVV10 by our DFT code, on a shifted 2×2×2 mesh, with the ions' part from the harmonic modes at Γ. One soft mode can dominate that part in a cell, so these are medians over every cell.", "known_error": "These weren't themselves checked against measurements. In 356 oxide cells both constants were a median 2% above those of a method in VASP, whose static constant erred by about 25% against measured oxides. That one was 1.6 to 1.8 times too high for five of nine films with much La or Zr, and only 0.4 to 0.6 of the four highest measured constants, those of Nb₂O₅, SrTa₂O₆, LaLuO₃ and a bismuth borate.", "electronic_dielectric_constant": 3.9, "static_dielectric_constant": 21.3, "mean_born_charges_e": {"Al": 2.8, "Hf": 4.69, "La": 4.12, "O": -2.37}}, "run_times": ["r²SCAN+rVV10 relaxation, perturbation theory with a field and Allen–Feldman sums in our DFT code, 6 runs (96 to 101 atoms): 619 to 801 s each on 16 vCPUs (AMD EPYC)."]}